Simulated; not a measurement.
{"formula": "YbAl3(BO3)4", "space_group": "R32", "property": "lattice thermal conductivity", "of": {"temperature_K": 600}, "method": {"name": "the phonons' Boltzmann equation with three-phonon, four-phonon and isotope scattering but none by spins, and wave-like tunnelling between branches, on forces from r²SCAN", "program": "The DFT code, phono3py 4.13 and FourPhonon 1.3, with our own scripts for the force constants", "known_error": "In our test of r²SCAN near 300 K on 44 crystals that are bonded in three dimensions, it lay typically 13% above single crystals' measured values and 50% above polycrystals', and one in ten was off by a factor of 2. None of those was a metal or a magnet, or held hydrogen."}, "notes": ["The conductivity is a mean over directions, for the perfect lattice as it is at 0 K, whether or not that survives to this temperature.", "The force constants were fitted to the forces in 36 randomly displaced supercells, with Born charges found by perturbation theory with PBEsol+U, on the crystal as relaxed in that, with a U of 5.4 eV on Yb.", "The strongest bonds set the cubic forces' share, which says little of a loosely held atom.", "The carriers' medians are weighted by the heat that each mode carries, and that of the free path needn't be the product of the other two. These medians follow whichever modes still carry the heat, so more scattering can raise them.", "Branches are counted from the lowest at each wavevector.", "The phonons' mesh has 375 wavevectors, and a listed mode's share of the heat is that of all its equivalent wavevectors together. The modes nearest Γ also stand for the longer waves that the mesh misses, so their shares, and those of the lowest frequencies, depend on the mesh.", "Tunnelling between branches is in the conductivity, and is left out of the shares of the heat and of the medians.", "An element's sites are numbered in the order in which the structure lists them.", "The heat capacity and the diffusivity too are the vibrations' alone.", "Wavevectors q are in the reciprocal axes of the conventional cell. After ≡ comes the shortest equivalent one.", "The values leave out spin–orbit coupling.", "The remaining notes are on the crystal's structure and ground state.", "r²SCAN binds trivalent Yb too weakly, by about 0.6 eV for each Yb atom beyond its usual error, and divalent YbCl₂ by 0.4, in our tests against measurement. It also puts Yb's filled 4f levels too high, which narrows the gap of a compound of divalent Yb or closes it.", "Beside the open 4f shell of trivalent Ce, Eu or Yb, the gap in r²SCAN usually opens at the 4f levels, and was 4 to 8 times too narrow in our tests on five oxides.", "r²SCAN can choose the wrong magnetic order, or give one to a crystal that really has none."], "caution": "Some of these results are doubtful; see the notes after them.", "structure": {"cell": {"a": 9.268, "c": 7.198}, "sites": [["Yb", "3a", 0, 0, 0], ["Al", "9d", 0.4443, 0, 0], ["B", "3b", 0, 0, 0.5], ["B", "9e", 0.5565, 0, 0.5], ["O", "9e", 0.1488, 0, 0.5], ["O", "9e", 0.4083, 0, 0.5], ["O", "18f", 0.033, 0.8168, 0.1866]], "relaxed_in": "r²SCAN", "starting_structure": "a measured one from the Crystallography Open Database"}, "values": {"conductivity_W_per_m_K": 3.7, "conductivity_by_axis_W_per_m_K": {"a": 3.6, "b": 3.6, "c": 3.9}, "isotopically_pure_conductivity_W_per_m_K": 3.7, "conductivity_in_100_nm_grains_W_per_m_K": 3.5, "frequency_below_which_heat_is_carried_in_100_nm_grains_cm-1": {"50%": 161, "90%": 420}, "percent_of_heat_by_the_lowest_three_branches_in_100_nm_grains": 32, "lattice_thermal_diffusivity_mm2_per_s": 0.95, "isochoric_heat_capacity_MJ_per_m3_K": 3.85, "heat_carriers": {"median_free_path_nm": 3.9, "median_speed_km_per_s": 3.1, "median_lifetime_ps": 1.0, "percent_of_heat_capacity_that_carries_half_the_heat": 3.8}, "frequency_below_which_heat_is_carried_cm-1": {"50%": 152, "90%": 405}, "percent_of_heat_by_frequency_cm-1": {"0 to 100": 35, "100 to 200": 32, "200 to 300": 16, "300 to 400": 7, "400 to 500": 5, "500 to 600": 2, "over 600": 4}, "percent_of_heat_by_branch": {"1": 12, "2": 13, "3": 11, "4": 13, "5": 11, "6": 10, "7 to 60": 31}, "modes_that_carry_the_most_heat": [{"branch": 3, "at": "q = (0, 0, 1/5)", "equivalent_wavevectors": 2, "frequency_cm-1": 65, "speed_km_per_s": 5.4, "lifetime_ps": 13, "percent_of_heat": 4.2}, {"branch": 1, "at": "q = (1/5, 0, 0)", "equivalent_wavevectors": 6, "frequency_cm-1": 31, "speed_km_per_s": 3.5, "lifetime_ps": 7.0, "percent_of_heat": 2.1}, {"branch": 2, "at": "q = (1/5, 0, 0)", "equivalent_wavevectors": 6, "frequency_cm-1": 37, "speed_km_per_s": 4.2, "lifetime_ps": 5.0, "percent_of_heat": 2.1}, {"branch": 3, "at": "q = (0, 1/5, 1/5)", "equivalent_wavevectors": 6, "frequency_cm-1": 78, "speed_km_per_s": 4.8, "lifetime_ps": 3.1, "percent_of_heat": 1.8}, {"branch": 2, "at": "q = (0, 0, 1/5)", "equivalent_wavevectors": 2, "frequency_cm-1": 39, "speed_km_per_s": 3.8, "lifetime_ps": 10, "percent_of_heat": 1.6}, {"branch": 6, "at": "q = (1/5, 1/5, 1/5)", "equivalent_wavevectors": 12, "frequency_cm-1": 186, "speed_km_per_s": 7.2, "lifetime_ps": 0.9, "percent_of_heat": 1.5}, {"branch": 6, "at": "q = (1/5, 1/5, 0)", "equivalent_wavevectors": 6, "frequency_cm-1": 180, "speed_km_per_s": 9.2, "lifetime_ps": 0.99, "percent_of_heat": 1.4}, {"branch": 1, "at": "q = (0, 0, 1/5)", "equivalent_wavevectors": 2, "frequency_cm-1": 35, "speed_km_per_s": 3.7, "lifetime_ps": 9.0, "percent_of_heat": 1.3}], "heat_capacity_weighted_anharmonic_linewidth_percent_of_frequency": 3.1, "cubic_forces_at_classical_thermal_displacements_percent_of_harmonic": 17, "four_phonon_percent_of_heat_carrying_phonons_scattering": 11, "tunnelling_percent_of_conductivity": 31}, "ground_state": {"method": "r²SCAN", "program": "dft", "energy_above_hull_meV_per_atom": 0, "magnetic_order": "ferromagnetic", "kind_of_order_is_decided_in_this_method": false}, "notes_on_the_results": {"notes": ["The forces are those of the ferromagnetic state that was calculated, at 0 K. Its spins then have less symmetry than the crystal, so the fit averages the force constants over their domains, and misses the harmonic forces by 1.8%. Heat that the spins carry is left out, and so is their scattering of phonons. That scattering would lower the lattice's part, above all where the spins are disordered. In our test at 300 K, MnF₂, MnO and MnTe, and NiO and Fe₂O₃ with a U, came out at 0.7 to 1.4 times their measured conductivities, but Cr₂O₃ at 3.4 times.", "The conductivity would be 10% higher without four-phonon scattering, and 2% lower in the relaxation-time approximation.", "Our own correction for the longest sound waves, which phono3py's mesh samples poorly, gives 5% of the conductivity.", "The grains' walls are taken to scatter every phonon. The conductivity in grains includes 1.2 W/(m K) of tunnelling, which was calculated again with the walls' scattering added to the modes' widths.", "Tunnelling isn't calculated again for the mean values without four-phonon scattering and with one isotope of each element, but is held at 1.2 W/(m K).", "By the fitted force constants, the lowest optical mode at Γ is 73 cm⁻¹, with 46% of its kinetic energy on Yb and 43% on O (23% on O2 and 14% on O3); and the lowest mode of the waves that double the cell, at q = (0, 1/2, 1) ≡ (1/2, 1/2, 0), is 50 cm⁻¹, moving the atoms mostly perpendicular to c, with 81% of its kinetic energy on Yb and 15% on O (10% on O3). A mode can be low because its atoms are heavy, so these shares needn't show which atom is held most loosely.", "The fitted force constants give no imaginary phonon.", "Its harmonic spectrum, by frozen waves, isn't settled, since shifts of the atoms by about 0.003 Å changed the energy or the moments by more than harmonic forces allow. So its stability isn't known, and the same may have spoilt the numbers here.", "The remaining notes are on the crystal's structure and ground state.", "The magnetic order is undecided, since the lowest states are too close to rank with confidence.", "A distortion to a lower symmetry strains the crystal by up to 0.5% and shifts atoms by up to 0.05 Å, which is averaged out in the structure that is given."]}, "run_times": {"this_property": ["Drawing of randomly displaced supercells: 3 s on 4 vCPUs (AMD EPYC).", "r²SCAN single point, 40 runs (spin-polarised): from 3.3 min (120 atoms, 24 k-points) to 29 min (200 atoms, 40 k-points) on 16 vCPUs, summing to 5.0 h.", "PBEsol+U single point, 5 runs (spin-polarised): from 23 s (40 atoms, 32 k-points) to 2.0 min (40 atoms, 108 k-points) on 16 vCPUs (AMD EPYC), summing to 5.5 min.", "PBEsol+U search for the lowest filling of the orbitals (40 atoms, 8 k-points, spin-polarised, light settings): 4.1 min on 4 vCPUs (AMD EPYC).", "PBEsol+U relaxation (40 atoms, 48 k-points, spin-polarised, 8 steps): 3.9 min on 16 vCPUs (AMD EPYC).", "PBEsol+U single point with band energies, 3 runs (20 atoms, 216 k-points, spin-polarised): from 26 s (bands at 42 k-points) to 51 s (bands at 242 k-points) on 16 vCPUs (AMD EPYC), summing to 1.7 min.", "PBEsol+U DFPT permittivity and Born charges with their ground state (20 atoms, 150 k-points, spin-polarised): 5.9 min on 16 vCPUs (AMD EPYC).", "phono3py and FourPhonon, phonon Boltzmann transport with three-phonon scattering and randomly sampled four-phonon processes, after a fit of force constants to given forces (20 atoms, 375 three-phonon q-points): 5.4 min on 16 vCPUs (AMD EPYC).", "Together these used 86 vCPU-hours."]}}